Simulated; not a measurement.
{"formula": "RuPd4", "space_group": "I4/m", "property": "magnetic moments under pressure", "method": {"name": "r²SCAN, from cells of slightly less and more volume with the shape and atoms relaxed, at 0 K", "program": "dft", "known_error": "In our tests of r²SCAN on three strongly magnetic metals, the net moment's fall with pressure was within 12% of the measured one in two of them, but three times too small in YFe₂, and in 29 crystals whose d ln m/d ln V was 1 or more, another meta-GGA found no magnetic order in half, and typically differed by a factor of two in the rest."}, "notes": ["The remaining notes are on the crystal's structure and ground state.", "r²SCAN can give a metal moments that are too large, or that the real one lacks, and can choose the wrong order."], "caution": "The crystal's structure or ground state is in some doubt; see the notes after the results.", "values": {"log_moment_slope_with_log_volume": 2.72, "hydrostatic_bulk_modulus_GPa": 181}, "structure": {"cell": {"a": 6.185, "c": 3.881}, "sites": [["Ru", "2a", 0, 0, 0], ["Pd", "8h", 0.2027, 0.399, 0]], "relaxed_in": "r²SCAN", "starting_structure": "a guess, made by putting other elements into a structure that a learned potential had relaxed, and scaling its cell"}, "ground_state": {"method": "r²SCAN", "program": "dft", "energy_above_hull_meV_per_atom": 114, "magnetic_order": "antiferromagnetic"}, "notes_on_the_results": {"notes": ["With 2% less and more volume (steps of 0.02 in ln V), and the shape and atoms relaxed, in the same magnetic order, the pressure changes by +3.80 and −3.44 GPa, which is a bulk modulus of 181 GPa. Each 1% of volume changes a by 0.32% and c by 0.36%.", "The integral of the spin density's size, which is 0.59 μB per atom, changes by −5.87% when squeezed and by +5.02% when stretched, so d ln m/d ln V is 2.72.", "The remaining notes are on the crystal's structure and ground state.", "In its magnetic order, a distortion strains the crystal by up to 0.2%, which is averaged out in the structure that is given.", "The ground state leaves out spin–orbit coupling, which is strong on Ru, and can change or remove the moments, and with them the order and any gap."]}, "run_times": {"this_property": ["r²SCAN relaxation in a fixed cell, 7 runs (10 atoms, 648 k-points, spin-polarised): from 18 s (1 step) to 34 s (3 steps) on 16 vCPUs (AMD EPYC), summing to 3.1 min."]}}